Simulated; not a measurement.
{"property": "core-level binding energies and their shifts (XPS)", "surface": "hydroxylated α-Al₂O₃(0001), with 15.3 bridging OH per nm²", "species": "O (oxygen atom), adsorbed whole. It is bonded to 1 O of the surface. It accepts 2 hydrogen bonds.", "structure_from": "r²SCAN+rVV10 in our DFT code relaxed it, after a search with a learned potential. It's the lowest structure found in which the adsorbate stays whole, and its reactions, which may lead lower, weren't searched for. In that functional it lies at -1.16 eV from the clean slab and the free adsorbate.", "series": ["Core levels after adsorption of single atoms on hydroxylated α-Al₂O₃(0001), with 15.3 bridging OH per nm², changing the element", "Core levels after adsorption of OHx on hydroxylated α-Al₂O₃(0001), with 15.3 bridging OH per nm², changing the number of H", "Core levels after adsorption of O on hydroxylated crystalline oxides, changing the oxide", "Core levels after adsorption of O on hydroxylated Al₂O₃, changing its form and face", "Core levels after adsorption of O on the metals, nitrides and oxides that meet in selective deposition, changing the surface", "Core levels after adsorption of O on α-Al₂O₃(0001), changing how the surface is ended"], "slab": "The slab was cut from the bulk crystal, with 4 Al–O₃–Al layers, of which the lowest is held. Each outer Al was replaced by three H. Its back is bare and relaxed. Here its cell has 49 Al, 85 O and 21 H in all, on 1.37 nm², which makes 0.73 of the added species per nm².", "definition": "A binding energy is the energy that takes one electron out of that atom's core shell, with the other electrons relaxed and the nuclei held, as in the main line of an X-ray photoelectron spectrum (XPS). It counts from the clean face's vacuum level, with the substrate's own lines held where they are on the clean face, as spectra are aligned in practice. A measured spectrum counts from the sample's Fermi level, and so lies several eV lower, so it's the distances between the lines here, the substrate's included, that compare with one. A shift is this line less the other, so that a positive one is a higher binding energy. Its initial-state part is the change in the depth of the shell's Kohn–Sham level without a hole, and its final-state part is the rest, which is negative where the hole is better screened. Satellites, multiplets and vibrations are left out.", "method": "Plane-wave PAW DFT in VASP 6.6.1, in r²SCAN, HSE06 and PBEsol, all on that one structure, with a cutoff of 450 eV, real-space projectors, Gaussian smearing of 0.05 eV, the Γ point, and the Coulomb kernel cut off across the vacuum. The PAW files are Al_GW, O and H. Each energy is the difference of two self-consistent total energies, with and without the hole (ΔSCF). The hole is spherical and has no spin, and the rest of the core is frozen. The runs have no spin. The electron leaves the slab. Our own classical correction turns the thin slab, with a hole in every cell, into a thick solid with one hole. It treats the hole as a charge in a layered dielectric (after Komsa and Pasquarello, Phys. Rev. Lett. 110, 095505, 2013), whose permittivity is the slab's own answer to a field in r²SCAN. With a hole the bands' fillings are held, with few or no empty bands, so VASP's warnings of too few bands and of their order are expected. The energy is minimised until a step gains under 3 meV, or for at most 16 steps (twice, if those still gain over 30), in PBEsol from the ground state's orbitals, and then in each other functional from the last one's. That aims at the state which grows out of the ground state, though where the hole pulls an empty level down, electrons can drift into it. Charges are Bader's, from critic2, and count the hole's own. They're only a rough guide to a shift, since a hole makes its atom's basin swell, and the border between two atoms of one element moves easily. So a species' gain of Bader electrons overstates what the hole draws from the slab, most of all where its atom is bonded to the surface. A bond here is a distance within about 0.4 Å of the sum of two covalent radii.", "scale": "The calculation gives only differences, so each functional is made to match one measured line of each element, which no shift depends on: O 1s at 539.9 eV in H2O gas (as given by Ozaki et al., 2016); Al 2p3/2 at 72.7 eV from the Fermi level in aluminium (as given by Preobrajenski et al., 2021), with HSE06 made to match r²SCAN on AlCl3 gas instead. ", "known_errors": "Our lab check was on OH, water and small molecules on oxides, half of them on TiO₂. r²SCAN missed 14 measured shifts between two lines of one element in one sample by 0.30 eV on average, or 11% of their mean size (HSE06 by 0.31 eV and PBEsol by 0.29 eV), and by 1.1 at most, and had the right sign in 14 of the 14 of 0.2 eV or more. It missed 4 distances between lines of unlike elements by 0.34 eV on average, or 0.16% (HSE06 by 0.26 eV and PBEsol by 0.53 eV), and by 0.5 at most. That met our own marks. The scale of Al is set in a metallic crystal, and carries over to other materials less well. On such scales r²SCAN's binding energies of gases were off from measurements by -0.1 to +0.1 eV for Sn, -1.2 to -0.3 eV for Ti, -1.1 to -0.3 eV for Cr, +0.3 to +0.4 eV for Fe and +0.2 to +0.9 eV for Co (at most 0.3%), and no other element was tested. A distance between such a line and another element's has that error too, and shifts between like compounds should be surer. On the molecules by which we chose the PAW files, r²SCAN's shifts differed on average from those of all-electron PySCF, whose whole core relaxes, by 0.03 eV for O (2%; 8 molecules; 0.05 eV in the final-state part alone) and 0.15 eV for Al (6%; 6 molecules; 0.09 eV in the final-state part alone). In tests on a few insulators and semiconductors, a line moved by 0.03 eV on average and 0.16 at most with the holes twice as far apart, at the same coverage (21 holes, in PBEsol); by 0.03 eV on average and 0.10 at most with a thicker slab (9 holes, in PBEsol); by 0.01 eV on average and 0.08 at most with a finer k-mesh (15 holes, in PBEsol); by 0.03 eV on average and 0.13 at most with a cutoff of 600 eV and exact projectors (9 holes, in r²SCAN). Between our thin slabs of one compound, the distance of the substrate's own lines from each other varies by up to about 0.4 eV (0.7 in SrTiO₃). No shift of a surface species from a free molecule was checked against measurements, and such a one also has the error of the face's vacuum level. The lines are for this coverage, and include the field of the species in the other cells. In three PBEsol tests outside metals, a quarter of the coverage moved a line by 0.14 to 0.37 eV, or 14 to 27% of the species' change to the vacuum level. A line also depends on its structure: bonds 0.02 Å shorter moved one molecule's Hf 4f by 0.22 eV.", "substrate": {"about": "Its own lines are of a hole on one atom near the clean slab's middle, which is only 4 Å under its outermost atoms, moved by their initial-state shifts to the mean of that element's atoms there.", "binding_energy_eV": {"Al 2p3/2": {"r²SCAN": 77.52, "HSE06": 77.42, "PBEsol": 77.28}, "O 1s": {"r²SCAN": 534.24, "HSE06": 534.16, "PBEsol": 534.34}}, "standard_deviation_of_those_atoms'_levels_in_r²SCAN_eV": {"Al": 0.13, "O": 0.04}, "electronic_permittivity_in_the_slab's_middle_in_r²SCAN": 3.1, "change_of_the_vacuum_level_from_the_clean_face's_in_r²SCAN_eV": 0.54}, "lines": [{"line": "O 1s", "atom": "O1", "which_is": "O, bonded to O of the surface", "atoms_like_it_with_itself": 1, "bond_lengths_ang": {"surface O": [1.48]}, "hydrogen_bonds": ["accepted from O, 1.82 Å from the H", "accepted from O, 1.83 Å from the H"], "height_over_the_clean_face's_outermost_heavy_atom_ang": 1.4, "doubt": "Its energy was slow to settle, probably as electrons drifted into a level that the hole pulls down. So every functional's value may include some or all of that transfer, and a measured line may be split, or lie higher. ", "binding_energy_eV": {"r²SCAN": 535.06, "HSE06": 535.29, "PBEsol": 535.08}, "shifts": [{"from": "the substrate's own line", "eV": {"r²SCAN": 0.82, "HSE06": 1.14, "PBEsol": 0.74}, "initial-state_part_in_r²SCAN_eV": 0.85, "final-state_part_in_r²SCAN_eV": -0.03}, {"from": "free H2O's O bonded to 2 H", "eV": {"r²SCAN": -4.84, "HSE06": -4.61, "PBEsol": -4.82}, "initial-state_part_in_r²SCAN_eV": -1.46, "final-state_part_in_r²SCAN_eV": -3.38}], "in_r²SCAN": {"bader_charge_without_and_with_the_hole_e": [-0.57, -0.24], "species'_gain_of_bader_electrons_with_the_hole": 0.67, "correction_for_the_hole's_images_already_included_eV": 2.17}}, {"line": "O 1s", "atom": "O2", "which_is": "surface O bonded to H and 2 Al, and to O of the species", "atoms_like_it_with_itself": 1, "bond_lengths_ang": {"H": [0.99], "Al": [1.91, 2.09], "species O": [1.48]}, "hydrogen_bonds": ["donated to O, 2.01 Å from the H", "donated to O, 1.95 Å from the H"], "height_over_the_clean_face's_outermost_heavy_atom_ang": 0.0, "binding_energy_eV": {"r²SCAN": 538.03, "HSE06": 537.93, "PBEsol": 538.11}, "shifts": [{"from": "the substrate's own line", "eV": {"r²SCAN": 3.79, "HSE06": 3.77, "PBEsol": 3.77}, "initial-state_part_in_r²SCAN_eV": 3.42, "final-state_part_in_r²SCAN_eV": 0.37}], "in_r²SCAN": {"bader_charge_without_and_with_the_hole_e": [-1.01, null], "correction_for_the_hole's_images_already_included_eV": 2.19}}], "agreement_of_the_functionals": {"shifts_whose_sign_they_agree_on": 3, "shifts_whose_sign_they_disagree_on": 0, "their_mean_span": "0.21 eV, or 7% of the shifts' mean size"}, "clean_face's_top_atoms'_binding_energies_in_r²SCAN_eV": ["O bonded to H and 2 Al, 0.0 Å deep: 535.89", "O bonded to 4 Al, 2.2 Å deep: 534.48"], "structure": {"about": "In Å, with z along the outward normal. The atoms with lines are numbered, and the rest of the species and the slab's nearest atoms follow.", "cell_ang": [[12.576, 0.0, 0.0], [-6.288, 10.891, 0.0], [0.0, 0.0, 19.0]], "atoms": ["O1 0.00 0.00 0.00", "O2 0.48 -0.02 -1.40", "H 1.24 0.62 -1.41", "H -0.88 1.48 -0.61", "H -1.67 -0.40 -0.64", "Al 0.80 -1.66 -2.34", "Al -1.05 0.48 -2.72", "O -1.22 1.89 -1.43", "O 1.90 -0.65 -3.52", "O -0.57 -1.13 -3.56", "O -2.11 -0.52 -1.51", "O 0.18 1.60 -3.57", "O 2.31 -2.07 -1.43", "O 1.43 2.56 -1.46", "H 2.41 -1.80 -0.52", "O 3.23 0.39 -1.41", "O -0.35 -2.71 -1.43", "H -0.05 -2.89 -0.54", "H 1.58 2.72 -0.53", "H 3.56 0.14 -0.55", "Al -0.13 3.05 -2.28", "Al 1.70 0.98 -4.42", "Al 3.51 -1.10 -2.61"]}, "run_times": ["the ground state of a slab in VASP, in PBEsol and then r²SCAN and then HSE06, with its answer to a field (155 atoms): 1,845 s on 16 vCPUs (AMD EPYC).", "a core hole of a slab in VASP, in PBEsol and then r²SCAN and then HSE06, 2 runs (155 atoms): 1,279 to 1,490 s each on 16 vCPUs (AMD EPYC, Intel Xeon)."]}